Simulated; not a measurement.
{"formula": "Mg2GeSiN4", "space_group": "Pmn2_1", "property": "point defect", "of": {"defect": "Al on Si's site"}, "method": {"name": "r²SCAN supercell at one k-point, searched from several starting structures in PBEsol, corrected for its size, and set against HSE06's band edges", "program": "VASP 6.6.1, with our DFT code for the band edges and the permittivity, and pydefect 0.10.1 for the correction", "known_error": "Twenty-four acceptors' levels were 0.26 eV from measured ones on average, and mostly too deep, and localised holes were up to 0.8 eV too deep; formation energies were 0.5 eV off for Schottky and Frenkel pairs, nearly all in halides, and a like calculation of neutral oxygen vacancies was 0.8 eV off."}, "notes": ["Charges from +1 to −1 were calculated, in a supercell of 64 atoms whose images lie 9.8 Å apart. There, at one mean-value k-point, away from Γ, VASP relaxed nine defect structures with PBEsol, and then, with r²SCAN, the best at each charge that the defect held. A relaxation stops, often at its first step in the second functional, once it is predicted to gain under 4 meV more in the first or 8 meV in the second, and that gain is counted. One that runs out of steps may have up to 50 meV left. The size correction (after Kumagai and Oba) uses a static permittivity of 7.2 to 9.1 by axis.", "The remaining notes are on the crystal's structure and ground state.", "The gap in r²SCAN is typically 20 to 30% too narrow, by our tests."], "caution": "Some of these results are doubtful; see the notes after them.", "structure": {"cell": {"a": 6.137, "b": 5.701, "c": 5.083}, "sites": [["Mg", "4b", 0.2497, 0.1688, 0], ["Ge", "2a", 0, 0.3494, 0.4904], ["Si", "2a", 0, 0.657, 0.99], ["N", "2a", 0, 0.377, 0.1261], ["N", "2a", 0, 0.6393, 0.6487], ["N", "4b", 0.2395, 0.8121, 0.0858]], "relaxed_in": "r²SCAN", "starting_structure": "a calculated one from the Alexandria database"}, "values": {"host_band_gap_eV": 3.97, "stable_charges": [0, -1], "further_charges_may_be_stable": true, "transition_levels": [{"charges": "0/-1", "above_valence_band_eV": 1.02, "below_conduction_band_eV": 2.95, "kind": "hole localised at the defect"}], "formation_energy_with_fermi_level_at_valence_band_top_eV": {"0": 1.42, "-1": 2.44}, "formation_energy_with_fermi_level_in_mid_gap_eV": 0.46, "growth_for_these_energies": {"favours_the_defect": "most", "chemical_potentials_from_elements_at_0_K_eV": {"Al": -2.23, "Si": -2.57}, "in_equilibrium_with": ["the phases into which the crystal would decompose, in its place", "N₂ gas at 1000 K and 1 bar", "solid MgSiN₂ from the Materials Project", "solid AlN from the Materials Project", "solid Mg₃N₂ from the Materials Project"]}, "unpaired_electrons": {"0": 1, "-1": 0}, "capture_of_a_carrier": {"charge_before": 0, "captures": "electron", "zero_phonon_line_eV": 2.95, "relaxation_energy_eV": 0.61, "mean_phonon_energy_meV": 68, "huang_rhys_factor": 9.0, "classical_barrier_to_nonradiative_capture_eV": 2.26, "emission_peak_if_radiative_eV": 2.34, "emission_width_at_300_K_eV": 0.51}}, "ground_state": {"method": "r²SCAN", "program": "our DFT code", "energy_above_hull_meV_per_atom": 55, "magnetic_order": "none"}, "notes_on_the_results": {"notes": ["Aligned by the mean electrostatic potential, HSE06's valence-band top lies 0.70 eV below r²SCAN's, and its conduction-band bottom 0.18 eV above r²SCAN's, whose gap is 3.09 eV with the supercell's settings. Unless it is said below, a deep level stays put while those edges move, so its depth changes by that edge's shift.", "At the level (0/−1) the hole is localised on a single N (one with 1 Al, 1 Ge and 2 Mg neighbours). Its energy is taken from the orbital that it empties, in the distorted cell with that orbital filled, since r²SCAN would spread it out, and moves with the valence-band top from r²SCAN to HSE06. It isn't known whether the defect can turn positive, since no starting structure put a second hole into the first one's distortion.", "At a charge of −1, it has 4 N at 1.84 to 1.89 Å, where Si had 4 N at 1.74 to 1.78 Å. At a charge of 0 the defect has the localised hole. 52% of its orbital is on one N, with 25% in all on two more N nearby. The first N's bond to Ge, of 1.83 Å, lengthens by 0.05 Å, its bond to Al, of 1.85 Å, lengthens by 0.06 Å, and its 2 bonds to Mg, of 2.00 Å, lengthen by 0.08 Å.", "These energies put the crystal 55 meV per atom above its competing phases of other formulas, so it is taken as level with them, which narrows the chemical potentials' range or fixes them.", "At a charge of 0 the defect can capture an electron from the conduction-band bottom, which frees 2.95 eV. The atoms then move, by 1.2 amu^½ Å in mass-weighted distance, and give 0.61 eV to phonons, so the emission peaks at 2.34 eV. Of that relaxation, 0.22 eV is the correction for the cell's size, mostly for the ions' polarisation beyond it. The motion and its forces are only those within the cell. By the forces that set off that motion, the phonons' mean energy is 68 meV, and so the Huang–Rhys factor is 9.0. That makes the band 0.48 eV wide at half its height in the cold, and 0.51 eV at 300 K. The two states' parabolas cross 2.3 eV up, which is the classical barrier to capture without light. Any error in HSE06's gap passes into these energies. Stiff modes rule the phonons' mean energy, so the Huang–Rhys factor is a lower bound. In our tests in GaN, this method's emission peaks were 0.15 to 0.9 eV too low.", "These further numbers aren't settled. A state at a charge of +1 isn't counted, since this method can't put a further, loosely held hole on the same footing as the trapped first one. If it is counted, then by r²SCAN's own states, at +1, 0 and −1, without the trapped one, (+1/−1) lies 0.44 eV above the valence-band top. A carrier in a wide orbital is counted from its band edge there, and moves with it from r²SCAN to HSE06. The energy of so spread a hole depends on the cell. At its one k-point, the perfect crystal's highest filled level lies 0.00 eV below the valence-band top.", "By this method a hole also traps itself in the perfect crystal, by perhaps 0.25 eV, so no more than the rest of its depth binds it to the defect.", "N₂ is taken as no richer than at 1000 K and 1 bar, and all else is at 0 K. With the Fermi level less than 1.53 eV below the conduction-band bottom its energy is below zero, so it would form until it had pushed the Fermi level back. No growth is in equilibrium with so unstable a crystal. Its own atoms' chemical potentials are on average 0.05 eV higher than those that are used, and one element's may be many times that, which would shift the formation energies, but not the levels.", "Only the nearest neighbours are listed, so longer bonds may be left out. HSE06 often makes so wide a gap too narrow, by a few tenths of an eV or, in the widest, by over 2 eV, so levels may lie further from one edge or both than is given, and one just inside the true gap may be missed. The edges' error also passes into the formation energies of charged states, and of those with a shallow or localised carrier."]}, "run_times": {"this_property": ["Our DFT code, r²SCAN single point (16 atoms, 54 k-points): 10 s on 4 vCPUs (Intel Xeon 6975P-C).", "Our DFT code, HSE06 single point (16 atoms, 36 k-points): 36 s on 16 vCPUs (Intel Xeon).", "Our DFT code, r²SCAN single point with band energies (16 atoms, 108 k-points, bands at 4 k-points): 10 s on 4 vCPUs (AMD EPYC 9R45).", "Our DFT code, r²SCAN DFPT Γ-point phonons, permittivity and Born charges with their ground state (16 atoms, 54 k-points, further k-points of its own for the field's response): 78 s on 4 vCPUs (AMD EPYC 9R45).", "pydefect, finite-size charge corrections, 13 runs: 2 to 4 s each on 4 vCPUs, summing to 34 s.", "Its runs, timed or not, include those on the perfect crystal, and any on an element, but not those behind its hull of competing phases."]}}